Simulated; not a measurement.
{"formula": "In4SnTe3", "space_group": "I4/mcm", "property": "Mössbauer parameters", "of": {"nucleus": "119Sn"}, "method": {"name": "r²SCAN+rVV10", "program": "dft", "known_error": "These runs use's own PAW data, which differ from the ground state's."}, "notes": ["The parameters are for atoms at rest. Velocities are for the γ ray of 23.87 keV. The splitting has the sign of eQVzz, for the excited level's tabulated quadrupole moment Q of −132 mb (Stone, IAEA, INDC(NDS)-0833, 2021).", "The isomer shift is against CaSnO₃ or SnO₂, from the density at the nucleus by a straight line that is fitted to the measured shifts of 27 sites. How well it ranks similar crystals hasn't been tested.", "Spin–orbit coupling is left out, which can move the gradients at and beside In, Sn and Te. In our tests it moved some heavy elements' by next to nothing, and Bi's in Bi₂Se₃ by over half."], "structure": {"cell": {"a": 8.69, "c": 12.648}, "sites": [["In", "16l", 0.1461, 0.6461, 0.1649], ["Sn", "4c", 0, 0, 0], ["Te", "4a", 0, 0, 0.25], ["Te", "8h", 0.3358, 0.8358, 0]], "relaxed_in": "r²SCAN+rVV10", "starting_structure": "a calculated one from the Open Quantum Materials Database"}, "values": {"sites": {"Sn": {"isomer_shift_mm_per_s": 3.53, "quadrupole_splitting_mm_per_s": 0.28, "Vzz_1e21_V_per_m2": -3.39, "asymmetry": 0, "Vzz_axis": "along c (towards a neighbouring Te)"}}}, "ground_state": {"method": "r²SCAN+rVV10", "program": "dft", "energy_above_hull_meV_per_atom": 112, "magnetic_order": "none"}, "notes_on_the_results": {"notes": ["At Sn, a coarser mesh of k-points changes the quadrupole splitting by 0.03 mm/s.", "By Löwdin's projections in the DFT code, Sn's valence shell holds 1.87 s and 1.88 p electrons, of which the p orbital along the axis of Vzz holds 0.65 electrons, and the two across it 0.62 each on average. These counts move charge from anions to cations, so they compare only between sites with like neighbours, and to about 0.03 electron. In our tests an imbalance of under 0.2 electron followed the gradient poorly. In a few test crystals an s electron was worth about +3.6 mm/s of shift, and a p electron −0.4."]}, "run_times": {"this_property": ["r²SCAN+rVV10 single point with electric field gradients (16 atoms, 432 k-points): 35 s on 4 vCPUs (AMD EPYC).", "r²SCAN+rVV10 single point with electric field gradients on a coarser k-mesh as a check (16 atoms, 200 k-points): 48 s on 4 vCPUs (Intel Xeon).", "r²SCAN+rVV10 single point (16 atoms, 75 k-points): 62 s on 4 vCPUs (Intel Xeon).", "Together these used 9.7 vCPU-minutes."]}}